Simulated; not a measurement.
{"formula": "K2CrO3(SO4)", "space_group": "P2_1/c", "property": "effective masses", "method": {"name": "r²SCAN without spin–orbit coupling or phonons, as the bare bands' conductivity masses, averaged over each edge's carriers at 300 K", "program": "The DFT code and BoltzTraP2 26.3.1"}, "notes": ["A carrier's mass is the harmonic mean over directions.", "The distance to the next band is the least at one k-point, among the states within 0.1 eV of the edge.", "A density-of-states mass gives the effective density of states at 300 K, and can lie under the conductivity mass where a band isn't parabolic.", "Values are capped at 50 mₑ. A heavier mass is only rough, and the interpolation's noise can make it far too light.", "Coordinates of k are in the reciprocal axes of the conventional cell.", "The remaining notes are on the crystal's structure and ground state.", "In a chromate or an alkali metal's vanadate, the gap in r²SCAN can be too wide, as four were by 15 to 23% in our tests."], "caution": "Some of these results are doubtful; see the notes after them.", "values": {"electron_mass_mₑ": 25, "electron_masses_by_direction_mₑ": {"along b": 10, "at 4° from c": 47, "at 4° from the normal to the bc plane": "over 50"}, "electron_density_of_states_mass_mₑ": 14, "effective_density_of_conduction_states_at_300_K_per_cm3": 1.3e+21, "conduction_bottom_at": "zone-boundary point k = (0.5, 0, 0)", "distance_to_the_next_conduction_band_eV": 0.0, "hole_mass_mₑ": "over 50", "hole_masses_by_direction_mₑ": {"along b": "over 50", "at 4° from c": "over 50", "at 4° from the normal to the bc plane": "over 50"}, "hole_density_of_states_mass_mₑ": 23, "effective_density_of_valence_states_at_300_K_per_cm3": 2.8e+21, "valence_top_at": "zone-boundary point k = (0.5, 0, 0)", "distance_to_the_next_valence_band_eV": 0.0}, "structure": {"cell": {"a": 7.351, "b": 7.347, "c": 14.634, "beta": 118.11}, "sites": [["K", "4e", 0.0255, 0.1144, 0.1555], ["K", "4e", 0.4523, 0.7207, 0.639], ["Cr", "4e", 0.0972, 0.1656, 0.42], ["S", "4e", 0.4917, 0.7125, 0.8847], ["O", "4e", 0.0321, 0.7039, 0.5435], ["O", "4e", 0.0357, 0.0074, 0.6402], ["O", "4e", 0.163, 0.219, 0.847], ["O", "4e", 0.3289, 0.0886, 0.5318], ["O", "4e", 0.3641, 0.5818, 0.8055], ["O", "4e", 0.3893, 0.7021, 0.4376], ["O", "4e", 0.4084, 0.1571, 0.1525]], "relaxed_in": "r²SCAN", "starting_structure": "a calculated one from the Materials Project"}, "ground_state": {"method": "r²SCAN", "program": "dft", "energy_above_hull_meV_per_atom": 0, "magnetic_order": "none"}, "notes_on_the_results": {"notes": ["Electrons, whose edge lies at the zone-boundary point k = (0.5, 0, 0): 10.3 mₑ along b, 46.8 at 4° from c and 340 at 4° from the normal to the bc plane, with a harmonic mean of 24.7. Their density-of-states mass, with all bands and valleys, is 13.9 mₑ. At the edge's own wavevector, the next band lies 0.05 eV higher. Among the states within 0.1 eV of the edge, that vertical distance falls to zero.", "Holes, whose edge lies at the zone-boundary point k = (0.5, 0, 0): 53 mₑ along b, 58 at 4° from c and 410 at 4° from the normal to the bc plane, with a harmonic mean of 78. Their density-of-states mass, with all bands and valleys, is 23.3 mₑ. At the edge's own wavevector, the next band lies 0.06 eV lower. Among the states within 0.1 eV of the edge, that vertical distance falls to zero.", "A check of the slopes at some points suggests that the interpolation makes the holes about 11% too heavy."], "on_the_method": {"known_error": "We have no test on bands as narrow as its electrons' and holes', whose masses depend strongly on the functional, and whose real carriers often hop as small polarons."}}, "run_times": {"this_property": ["r²SCAN single point with band energies, 4 runs (44 atoms, 18 k-points): from 19 s (bands at 30 k-points) to 98 s (bands at 320 k-points) on 16 vCPUs (AMD EPYC), summing to 3.8 min.", "BoltzTraP2, band interpolation and Boltzmann transport (44 atoms, 14 bands, 77 irreducible k-points): 4 s on 4 vCPUs (AMD EPYC).", "Together these used 61 vCPU-minutes."]}}